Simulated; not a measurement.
{"material": "Ag(111) on Si₃N₄(10−10) (β-silicon nitride structure)", "family": "metal films on covalent crystals", "design": {"metal": "Ag(111)", "substrate": "Si3N4(10-10)"}, "interface": "Ag(111) on Si₃N₄(10−10) (β-silicon nitride structure)", "metal_structure": "fcc", "model": "A clean film on a clean face, at 0 K. It is strained to a common cell with at least six of its atoms to a layer, and never to a smaller one or a multiple of that, even where the two lattices match, so it usually meets the face at many different sites. The work of adhesion is the work to part them, or twice the metal's surface energy if that is less. The contact angle follows from it by the Young–Dupré equation.", "method": "r²SCAN+rVV10 with PAW at 450 eV, in the DFT code. The learned potential PET-MAD searched for the face's reconstruction and the film's placing, and DFT relaxed the lowest that it found, with the ceramic's lower half held and the film's outer layers rigid. There is no dipole correction. Each material's crystal and surface energy, and an insulator's band edges, were calculated once beforehand, and aren't among this design's timed runs.", "check_against_measurements": {"summary": "This method failed its check. The work of adhesion was compared with published wetting, mostly read at second hand. Nearly all is of liquid drops, whose works were divided by 0.78, the median ratio of the liquids' measured tensions to the calculated surface energies. On 27 pairs, changes were 0.65 J/m² off, where 0.45 was allowed and predicting none gives 0.61, and the values were 0.7 J/m² too high on average, perhaps because the measured faces were oxidised. Changes of metal on one crystal were 0.44 off, against 0.70, and changes of crystal 0.92, against 0.36. The angle was not scored, and the height and the barrier are unchecked. Only six of the listed crystals were compared, and no film of Sb, Bi or a compound.", "properties": {}}, "work_of_adhesion_J_per_m2": 1.5, "work_to_part_J_per_m2": 1.5, "work_to_part_before_sides_relax_J_per_m2": 2.33, "work_to_part_by_PET_MAD_J_per_m2": 0.4, "contact_angle_degrees": 78, "metal_surface_energy_J_per_m2": 1.24, "ceramic_surface_energy_mean_of_both_faces_J_per_m2": 2.86, "first_layer_above_highest_ceramic_atom_angstrom": 2.08, "first_layer_to_nearest_ceramic_atom": {"Ag–Si": {"least_angstrom": 2.41, "mean_angstrom": 2.9}, "Ag–N": {"least_angstrom": 2.26, "mean_angstrom": 2.7}}, "in_the_top_angstrom_of_a_cell_of_the_bare_face": "3 N and 3 Si", "area_angstrom2": 110.3, "film_principal_strains": [0.0665, -0.0415], "angle_as_laid_between_film_shortest_in_plane_bond_and_face_shortest_repeat_degrees": 31.1, "k_mesh": [3, 2, 1], "electron_barrier_with_HSE06_edges_eV": 3.97, "ceramic_HSE06_gap_on_its_mesh_eV": 5.77, "barrier_range_over_the_middle_atoms_eV": 1.01, "barrier_definition": "The bulk's HSE06 conduction edge, lined up on the electrostatic potential at the slab's middle atoms, less the slab's r²SCAN+rVV10 Fermi level. The range is the span of those atoms' line-ups. That span is between single sites of a thin, relaxed slab, and isn't the mean's error. In 173 test designs the innermost atoms alone moved the mean by at most about 0.25 eV.", "bulk_HSE06_and_r2SCAN_edges_seconds_on_16_CPUs": 40, "structure_relaxed_by_PET_MAD": {"cell_angstrom": [[-7.595, 2.904, 0.0], [-7.595, -11.616, 0.0], [0.0, 0.0, 31.794]], "elements": ["Si", "Si", "Si", "Si", "Si", "N", "N", "N", "N", "N", "N", "N", "N", "N", "N", "N", "N", "N", "N", "N", "Si", "Si", "Si", "Si", "Si", "Si", "Si", "Si", "Si", "Si", "N", "N", "N", "N", "N", "N", "N", "N", "N", "N", "Si", "Si", "Si", "Si", "Si", "Si", "Si", "Si", "Si", "Si", "N", "N", "N", "N", "N", "N", "N", "N", "N", "N", "N", "N", "N", "N", "N", "Si", "Si", "Si", "Si", "Si", "Si", "Si", "Si", "Si", "Si", "N", "N", "N", "N", "N", "N", "N", "N", "N", "N", "N", "N", "N", "N", "N", "Si", "Si", "Si", "Si", "Si", "Si", "Si", "Si", "Si", "Si", "N", "N", "N", "N", "N", "N", "N", "N", "N", "N", "Si", "Si", "Si", "Si", "Si", "Si", "Si", "Si", "Si", "Si", "N", "N", "N", "N", "N", "N", "N", "N", "N", "N", "N", "N", "N", "N", "N", "Si", "Si", "Si", "Si", "Si", "Ag", "Ag", "Ag", "Ag", "Ag", "Ag", "Ag", "Ag", "Ag", "Ag", "Ag", "Ag", "Ag", "Ag", "Ag", "Ag", "Ag", "Ag", "Ag", "Ag", "Ag", "Ag", "Ag", "Ag", "Ag", "Ag", "Ag", "Ag", "Ag", "Ag", "Ag", "Ag", "Ag", "Ag", "Ag", "Ag", "Ag", "Ag", "Ag", "Ag", "Ag", "Ag", "Ag", "Ag", "Ag", "Ag", "Ag", "Ag", "Ag", "Ag", "Ag", "Ag", "Ag", "Ag", "Ag", "Ag", "Ag", "Ag", "Ag", "Ag"], "positions_angstrom": [[-14.492, -7.986, 6.013], [-6.897, -7.986, 6.013], [-6.897, -5.082, 6.013], [-6.897, 0.726, 6.013], [-6.897, -2.178, 6.013], [-10.948, -6.535, 5.623], [-10.948, -3.631, 5.623], [-3.353, -3.631, 5.623], [-10.948, -9.439, 5.623], [-3.353, -0.727, 5.623], [-6.223, -9.438, 5.5], [-6.223, -6.534, 5.5], [-6.223, -3.63, 5.5], [-6.223, 2.178, 5.5], [-6.223, -0.726, 5.5], [-8.542, -7.986, 6.26], [-8.542, -5.082, 6.26], [-8.542, -2.178, 6.26], [-8.542, -10.89, 6.26], [-8.542, 0.726, 6.26], [-9.547, -6.534, 6.452], [-9.547, -3.63, 6.452], [-9.547, -0.726, 6.452], [-9.547, -9.438, 6.452], [-1.952, -0.726, 6.452], [-12.309, -6.534, 6.474], [-4.714, -6.534, 6.474], [-4.714, -3.63, 6.474], [-12.309, -9.438, 6.474], [-4.714, -0.726, 6.474], [-12.858, -7.986, 7.446], [-5.263, -7.986, 7.446], [-5.263, -5.082, 7.446], [-5.263, 0.726, 7.446], [-5.263, -2.178, 7.446], [-9.944, -6.534, 8.165], [-9.944, -3.63, 8.165], [-9.944, -0.726, 8.165], [-9.944, -9.438, 8.165], [-2.349, -0.726, 8.165], [-10.021, -7.986, 9.063], [-10.021, -5.082, 9.063], [-10.021, -2.178, 9.063], [-2.426, 0.726, 9.063], [-2.426, -2.178, 9.063], [-13.014, -7.986, 9.233], [-5.419, -7.986, 9.233], [-5.419, -5.082, 9.233], [-5.419, 0.726, 9.233], [-5.419, -2.178, 9.233], [-6.279, -9.438, 9.655], [-6.279, -6.534, 9.655], [-6.279, -3.63, 9.655], [-6.279, 2.178, 9.655], [-6.279, -0.726, 9.655], [-8.632, -7.986, 10.09], [-8.632, -5.082, 10.09], [-8.632, -2.178, 10.09], [-8.632, -10.89, 10.09], [-8.632, 0.726, 10.09], [-11.47, -7.986, 10.01], [-11.47, -5.082, 10.01], [-3.875, -5.082, 10.01], [-3.875, 0.726, 10.01], [-3.875, -2.178, 10.01], [-7.807, -6.534, 10.495], [-7.807, -3.63, 10.495], [-7.807, -0.726, 10.495], [-7.807, -9.438, 10.495], [-7.807, 2.178, 10.495], [-11.246, -7.988, 11.715], [-11.246, -5.083, 11.715], [-3.652, -5.084, 11.716], [-3.65, 0.724, 11.715], [-3.651, -2.18, 11.716], [-7.563, -6.532, 12.227], [-7.563, -3.628, 12.226], [-7.564, -0.725, 12.227], [-7.562, -9.436, 12.225], [-7.562, 2.179, 12.225], [-10.426, -6.535, 12.175], [-10.425, -3.631, 12.175], [-2.832, -3.632, 12.177], [-10.425, -9.44, 12.176], [-2.83, -0.728, 12.176], [-12.758, -7.988, 12.597], [-12.759, -5.082, 12.598], [-5.164, -5.085, 12.6], [-5.163, 0.723, 12.595], [-5.164, -2.179, 12.599], [-13.623, -6.535, 12.978], [-6.03, -6.536, 12.984], [-6.029, -3.632, 12.981], [-6.028, 2.174, 12.978], [-6.03, -0.728, 12.981], [-9.014, -6.536, 13.152], [-9.013, -3.632, 13.154], [-9.014, -0.731, 13.154], [-9.012, -9.442, 13.152], [-1.417, -0.729, 13.152], [-9.042, -7.988, 14.088], [-9.047, -5.085, 14.088], [-9.043, -2.182, 14.092], [-9.04, -10.893, 14.088], [-1.446, -2.181, 14.09], [-13.82, -6.535, 14.793], [-6.236, -6.539, 14.805], [-6.228, -3.634, 14.795], [-6.225, 2.169, 14.793], [-6.232, -0.724, 14.799], [-14.427, -7.99, 15.725], [-6.841, -7.994, 15.743], [-6.839, -5.08, 15.741], [-6.845, 0.725, 15.74], [-6.833, -2.182, 15.734], [-9.601, -7.99, 15.738], [-9.599, -5.082, 15.743], [-9.59, -2.18, 15.751], [-9.586, -10.892, 15.745], [-2.008, -2.177, 15.74], [-10.6, -6.536, 15.901], [-10.604, -3.63, 15.911], [-3.001, -3.634, 15.907], [-10.601, -9.444, 15.899], [-3.008, -0.723, 15.902], [-12.904, -7.992, 16.701], [-12.912, -5.093, 16.717], [-5.317, -5.082, 16.715], [-5.323, 0.725, 16.72], [-5.308, -2.181, 16.705], [-8.206, -7.996, 16.646], [-8.202, -5.062, 16.646], [-8.188, -2.179, 16.65], [-8.184, -10.888, 16.639], [-8.207, 0.742, 16.646], [-12.267, -6.54, 16.109], [-4.678, -6.538, 16.124], [-4.668, -3.634, 16.115], [-12.268, -9.445, 16.109], [-4.674, -0.727, 16.117], [-10.034, -1.25, 19.307], [-14.631, 1.417, 19.233], [-11.515, 1.243, 19.347], [-11.495, -3.58, 19.366], [-16.122, -0.895, 18.962], [-13.024, -1.088, 19.352], [-13.071, -5.859, 19.349], [-17.668, -3.183, 19.31], [-14.629, -3.345, 19.285], [-14.671, -8.176, 19.176], [-19.166, -5.51, 19.345], [-16.132, -5.655, 19.035], [-16.081, -10.574, 19.05], [-20.653, -7.871, 19.317], [-17.65, -8.006, 19.306], [-11.468, -0.48, 21.649], [-8.418, -0.639, 21.573], [-13.034, 2.035, 21.604], [-13.015, -2.806, 21.631], [-9.887, -3.002, 21.579], [-14.558, -0.284, 21.55], [-14.576, -5.096, 21.571], [-11.479, -5.318, 21.653], [-16.054, -2.587, 21.585], [-16.033, -7.415, 21.557], [-13.049, -7.616, 21.598], [-17.523, -4.954, 21.568], [-17.492, -9.78, 21.562], [-14.553, -9.925, 21.521], [-19.096, -7.258, 21.633], [-12.945, 0.316, 23.941], [-9.907, 0.122, 23.941], [-6.869, -0.071, 23.941], [-14.464, -2.007, 23.941], [-11.426, -2.201, 23.941], [-8.388, -2.394, 23.941], [-15.983, -4.33, 23.941], [-12.945, -4.524, 23.941], [-9.907, -4.718, 23.941], [-17.502, -6.654, 23.941], [-14.464, -6.847, 23.941], [-11.426, -7.041, 23.941], [-19.021, -8.977, 23.941], [-15.983, -9.17, 23.941], [-12.945, -9.364, 23.941], [-9.907, -1.491, 26.294], [-14.464, 1.22, 26.294], [-11.426, 1.026, 26.294], [-11.426, -3.814, 26.294], [-15.983, -1.104, 26.294], [-12.945, -1.297, 26.294], [-12.945, -6.137, 26.294], [-17.502, -3.427, 26.294], [-14.464, -3.62, 26.294], [-14.464, -8.46, 26.294], [-19.021, -5.75, 26.294], [-15.983, -5.944, 26.294], [-15.983, -10.784, 26.294], [-20.54, -8.073, 26.294], [-17.502, -8.267, 26.294]]}, "structure_relaxed_by_DFT": {"cell_angstrom": [[-7.595, 2.904, 0.0], [-7.595, -11.616, 0.0], [0.0, 0.0, 31.794]], "elements": ["Si", "Si", "Si", "Si", "Si", "N", "N", "N", "N", "N", "N", "N", "N", "N", "N", "N", "N", "N", "N", "N", "Si", "Si", "Si", "Si", "Si", "Si", "Si", "Si", "Si", "Si", "N", "N", "N", "N", "N", "N", "N", "N", "N", "N", "Si", "Si", "Si", "Si", "Si", "Si", "Si", "Si", "Si", "Si", "N", "N", "N", "N", "N", "N", "N", "N", "N", "N", "N", "N", "N", "N", "N", "Si", "Si", "Si", "Si", "Si", "Si", "Si", "Si", "Si", "Si", "N", "N", "N", "N", "N", "N", "N", "N", "N", "N", "N", "N", "N", "N", "N", "Si", "Si", "Si", "Si", "Si", "Si", "Si", "Si", "Si", "Si", "N", "N", "N", "N", "N", "N", "N", "N", "N", "N", "Si", "Si", "Si", "Si", "Si", "Si", "Si", "Si", "Si", "Si", "N", "N", "N", "N", "N", "N", "N", "N", "N", "N", "N", "N", "N", "N", "N", "Si", "Si", "Si", "Si", "Si", "Ag", "Ag", "Ag", "Ag", "Ag", "Ag", "Ag", "Ag", "Ag", "Ag", "Ag", "Ag", "Ag", "Ag", "Ag", "Ag", "Ag", "Ag", "Ag", "Ag", "Ag", "Ag", "Ag", "Ag", "Ag", "Ag", "Ag", "Ag", "Ag", "Ag", "Ag", "Ag", "Ag", "Ag", "Ag", "Ag", "Ag", "Ag", "Ag", "Ag", "Ag", "Ag", "Ag", "Ag", "Ag", "Ag", "Ag", "Ag", "Ag", "Ag", "Ag", "Ag", "Ag", "Ag", "Ag", "Ag", "Ag", "Ag", "Ag", "Ag"], "positions_angstrom": [[-14.492, -7.986, 6.013], [-6.897, -7.986, 6.013], [-6.897, -5.082, 6.013], [-6.897, 0.726, 6.013], [-6.897, -2.178, 6.013], [-10.948, -6.535, 5.623], [-10.948, -3.631, 5.623], [-3.353, -3.631, 5.623], [-10.948, -9.439, 5.623], [-3.353, -0.727, 5.623], [-6.223, -9.438, 5.5], [-6.223, -6.534, 5.5], [-6.223, -3.63, 5.5], [-6.223, 2.178, 5.5], [-6.223, -0.726, 5.5], [-8.542, -7.986, 6.26], [-8.542, -5.082, 6.26], [-8.542, -2.178, 6.26], [-8.542, -10.89, 6.26], [-8.542, 0.726, 6.26], [-9.547, -6.534, 6.452], [-9.547, -3.63, 6.452], [-9.547, -0.726, 6.452], [-9.547, -9.438, 6.452], [-1.952, -0.726, 6.452], [-12.309, -6.534, 6.474], [-4.714, -6.534, 6.474], [-4.714, -3.63, 6.474], [-12.309, -9.438, 6.474], [-4.714, -0.726, 6.474], [-12.858, -7.986, 7.446], [-5.263, -7.986, 7.446], [-5.263, -5.082, 7.446], [-5.263, 0.726, 7.446], [-5.263, -2.178, 7.446], [-9.944, -6.534, 8.165], [-9.944, -3.63, 8.165], [-9.944, -0.726, 8.165], [-9.944, -9.438, 8.165], [-2.349, -0.726, 8.165], [-10.021, -7.986, 9.063], [-10.021, -5.082, 9.063], [-10.021, -2.178, 9.063], [-2.426, 0.726, 9.063], [-2.426, -2.178, 9.063], [-13.014, -7.986, 9.233], [-5.419, -7.986, 9.233], [-5.419, -5.082, 9.233], [-5.419, 0.726, 9.233], [-5.419, -2.178, 9.233], [-6.279, -9.438, 9.655], [-6.279, -6.534, 9.655], [-6.279, -3.63, 9.655], [-6.279, 2.178, 9.655], [-6.279, -0.726, 9.655], [-8.632, -7.986, 10.09], [-8.632, -5.082, 10.09], [-8.632, -2.178, 10.09], [-8.632, -10.89, 10.09], [-8.632, 0.726, 10.09], [-11.47, -7.986, 10.01], [-11.47, -5.082, 10.01], [-3.875, -5.082, 10.01], [-3.875, 0.726, 10.01], [-3.875, -2.178, 10.01], [-7.807, -6.534, 10.495], [-7.807, -3.63, 10.495], [-7.807, -0.726, 10.495], [-7.807, -9.438, 10.495], [-7.807, 2.178, 10.495], [-11.233, -7.984, 11.736], [-11.231, -5.079, 11.735], [-3.637, -5.08, 11.735], [-3.636, 0.729, 11.734], [-3.637, -2.175, 11.736], [-7.599, -6.533, 12.207], [-7.602, -3.628, 12.205], [-7.6, -0.724, 12.206], [-7.602, -9.432, 12.205], [-7.601, 2.178, 12.205], [-10.406, -6.532, 12.208], [-10.406, -3.627, 12.212], [-2.812, -3.629, 12.207], [-10.407, -9.435, 12.212], [-2.811, -0.722, 12.208], [-12.802, -7.982, 12.441], [-12.8, -5.077, 12.44], [-5.206, -5.08, 12.441], [-5.206, 0.729, 12.432], [-5.206, -2.173, 12.442], [-13.629, -6.528, 12.907], [-6.032, -6.531, 12.916], [-6.034, -3.626, 12.905], [-6.032, 2.178, 12.907], [-6.033, -0.718, 12.911], [-8.996, -6.532, 13.236], [-8.996, -3.625, 13.241], [-8.997, -0.723, 13.235], [-8.996, -9.435, 13.241], [-1.402, -0.722, 13.237], [-9.039, -7.979, 14.194], [-9.034, -5.083, 14.187], [-9.027, -2.17, 14.192], [-9.021, -10.887, 14.188], [-1.455, -2.178, 14.183], [-13.845, -6.522, 14.607], [-6.239, -6.531, 14.623], [-6.252, -3.626, 14.604], [-6.234, 2.171, 14.609], [-6.242, -0.709, 14.614], [-13.889, -7.984, 15.552], [-6.315, -7.987, 15.586], [-6.306, -5.068, 15.572], [-6.322, 0.734, 15.592], [-6.3, -2.171, 15.559], [-9.101, -7.981, 15.944], [-9.098, -5.077, 15.935], [-9.085, -2.17, 15.946], [-9.077, -10.888, 15.943], [-1.519, -2.169, 15.931], [-9.976, -6.523, 16.398], [-9.976, -3.623, 16.343], [-2.382, -3.632, 16.396], [-9.97, -9.443, 16.366], [-2.389, -0.707, 16.353], [-12.346, -7.986, 16.373], [-12.374, -5.084, 16.439], [-4.777, -5.067, 16.433], [-4.798, 0.732, 16.489], [-4.756, -2.169, 16.376], [-7.592, -7.969, 16.682], [-7.585, -5.071, 16.665], [-7.566, -2.175, 16.663], [-7.557, -10.884, 16.65], [-7.612, 0.738, 16.656], [-11.6, -6.546, 16.923], [-3.99, -6.525, 16.911], [-4.003, -3.609, 16.928], [-11.58, -9.426, 16.928], [-3.989, -0.728, 16.932], [-9.949, -1.256, 19.097], [-14.516, 1.336, 18.782], [-11.478, 1.137, 19.212], [-11.371, -3.648, 19.311], [-15.954, -0.973, 18.824], [-12.909, -1.231, 19.142], [-12.895, -5.945, 19.128], [-17.574, -3.291, 19.085], [-14.575, -3.449, 18.577], [-14.52, -8.234, 18.808], [-19.075, -5.599, 19.23], [-15.922, -5.809, 18.879], [-15.801, -10.651, 18.86], [-20.487, -7.966, 19.087], [-17.565, -8.128, 19.123], [-11.344, -0.558, 21.44], [-8.249, -0.699, 21.268], [-12.952, 2.007, 21.382], [-12.952, -2.862, 21.416], [-9.705, -3.058, 21.379], [-14.414, -0.305, 21.29], [-14.446, -5.125, 21.269], [-11.314, -5.394, 21.457], [-15.855, -2.653, 21.221], [-15.882, -7.48, 21.286], [-12.957, -7.646, 21.393], [-17.353, -5.003, 21.365], [-17.329, -9.868, 21.345], [-14.404, -9.954, 21.274], [-18.949, -7.32, 21.438], [-12.795, 0.261, 23.668], [-9.757, 0.067, 23.668], [-6.719, -0.127, 23.668], [-14.314, -2.063, 23.668], [-11.276, -2.256, 23.668], [-8.238, -2.45, 23.668], [-15.833, -4.386, 23.668], [-12.795, -4.58, 23.668], [-9.757, -4.773, 23.668], [-17.352, -6.709, 23.668], [-14.314, -6.903, 23.668], [-11.276, -7.096, 23.668], [-18.871, -9.032, 23.668], [-15.833, -9.226, 23.668], [-12.795, -9.42, 23.668], [-9.757, -1.546, 26.021], [-14.314, 1.164, 26.021], [-11.276, 0.97, 26.021], [-11.276, -3.87, 26.021], [-15.833, -1.159, 26.021], [-12.795, -1.353, 26.021], [-12.795, -6.193, 26.021], [-17.352, -3.482, 26.021], [-14.314, -3.676, 26.021], [-14.314, -8.516, 26.021], [-18.871, -5.806, 26.021], [-15.833, -5.999, 26.021], [-15.833, -10.839, 26.021], [-20.39, -8.129, 26.021], [-17.352, -8.322, 26.021]]}, "notes_on_the_results": {"warnings": ["The ceramic's highest atom, from which the height is taken, is one Si that stands 0.22 Å higher than the top of the bare face. It needn't have risen alone."]}, "run_times": ["search of a film's placings with PET-MAD (200 atoms): 82 s on 16 vCPUs (AMD EPYC).", "r²SCAN+rVV10 relaxation of a slab, 6 runs (60 to 200 atoms): 53 to 4,347 s each on 16 vCPUs (AMD EPYC).", "r²SCAN+rVV10 levels of a slab (200 atoms): 155 s on 16 vCPUs (AMD EPYC)."]}